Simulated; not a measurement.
{"formula": "BeZnSi2As4", "space_group": "I-4", "property": "point defect", "of": {"defect": "Li on Be's site"}, "method": {"name": "r²SCAN supercell at one k-point, searched from several starting structures in PBEsol, corrected for its size, and set against HSE06's band edges", "program": "VASP 6.6.1, with our DFT code for the band edges and the permittivity, and pydefect 0.10.1 for the correction", "known_error": "Twenty-four acceptors' levels were 0.26 eV from measured ones on average, and mostly too deep; formation energies were 0.5 eV off for Schottky and Frenkel pairs, nearly all in halides, and a like calculation of neutral oxygen vacancies was 0.8 eV off."}, "notes": ["Charges from +1 to −1 were calculated, in a supercell of 48 atoms whose images lie 10.2 Å apart. There, at one mean-value k-point, away from Γ, VASP relaxed eight defect structures with PBEsol, and then, with r²SCAN, the best at each charge that the defect held. A relaxation stops, often at its first step in the second functional, once it is predicted to gain under 4 meV more in the first or 8 meV in the second, and that gain is counted. One that runs out of steps may have up to 50 meV left. The size correction (after Kumagai and Oba) uses a static permittivity of 11.5 to 11.7 by axis.", "Only the nearest neighbours are listed, so longer bonds may be left out.", "The remaining notes are on the crystal's structure and ground state.", "The gap in r²SCAN is typically 20 to 30% too narrow, by our tests."], "structure": {"cell": {"a": 5.464, "c": 10.814}, "sites": [["Be", "2a", 0, 0, 0], ["Zn", "2c", 0, 0.5, 0.25], ["Si", "2b", 0, 0, 0.5], ["Si", "2d", 0, 0.5, 0.75], ["As", "8g", 0.2374, 0.248, 0.8802]], "relaxed_in": "r²SCAN", "starting_structure": "a calculated one from the Open Quantum Materials Database"}, "values": {"host_band_gap_eV": 1.76, "stable_charges": [0, -1], "transition_levels": [{"charges": "0/-1", "above_valence_band_eV": 0.05, "below_conduction_band_eV": 1.71, "kind": "shallow acceptor"}], "formation_energy_with_fermi_level_at_valence_band_top_eV": {"0": 1.07, "-1": 1.12}, "formation_energy_with_fermi_level_in_mid_gap_eV": 0.24, "growth_for_these_energies": {"favours_the_defect": "most", "chemical_potentials_from_elements_at_0_K_eV": {"Li": -1.17, "Be": -0.82}, "in_equilibrium_with": ["the phases into which the crystal would decompose, in its place", "solid BeSiAs₂ from the Materials Project", "solid SiAs (structure by analogy)", "solid Li₃Si₃As₇ (structure by analogy)", "solid Li₂SiAs₂ from our own calculations"]}}, "ground_state": {"method": "r²SCAN", "program": "our DFT code", "energy_above_hull_meV_per_atom": 10, "magnetic_order": "none"}, "notes_on_the_results": {"notes": ["Aligned by the mean electrostatic potential, HSE06's valence-band top lies 0.23 eV below r²SCAN's, and its conduction-band bottom 0.12 eV above r²SCAN's, whose gap is 1.42 eV with the supercell's settings. Unless it is said below, a deep level stays put while those edges move, so its depth changes by that edge's shift.", "The level (0/−1) is shallow: no deeper state of its hole was found by a search that began in PBEsol, and a hydrogen-like model with a calculated band mass of 0.5 free-electron masses binds it by roughly 0.05 eV.", "At a charge of −1, it has 4 As at 2.40 Å, where Be had 4 As at 2.28 Å.", "These energies put the crystal 10 meV per atom above its competing phases of other formulas, which is within the functional's error, so it is taken as level with them, which narrows the chemical potentials' range or fixes them.", "With the Fermi level less than 0.64 eV below the conduction-band bottom its energy is below zero, so it would form until it had pushed the Fermi level back."]}, "run_times": {"this_property": ["Our DFT code, r²SCAN single point (8 atoms, 75 k-points): 8 s on 4 vCPUs (AMD EPYC).", "Our DFT code, HSE06 single point with band energies (8 atoms, 5×5×5 k-mesh, bands at 4 k-points): 80 s on 16 vCPUs (AMD EPYC).", "Our DFT code, r²SCAN single point with band energies (8 atoms, 128 k-points, bands at 4 k-points): 11 s on 4 vCPUs (AMD EPYC).", "Our DFT code, r²SCAN DFPT Γ-point phonons, permittivity and Born charges with their ground state (8 atoms, 128 k-points, 432-point k-mesh for the density and further k-points of its own for the field's response): 55 s on 16 vCPUs (AMD EPYC).", "pydefect, finite-size charge corrections, 7 runs: 2 to 3 s each on 4 vCPUs (AMD EPYC), summing to 20 s.", "Its runs, timed or not, include those on the perfect crystal, and any on an element, but not those behind its hull of competing phases."]}}